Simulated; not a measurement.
{"subject": "Segregation of W in place of Al to the Σ3 (111)[1-10] symmetric tilt boundary of NiAl (CsCl type)", "series": ["Guests in place of Al at the Σ3 (111)[1-10] symmetric tilt boundary of NiAl (CsCl type), in which the guest changes", "W in place of Al at the grain boundaries of NiAl (CsCl type), in which the boundary changes"], "method": "Plane-wave PAW r²SCAN, at a cutoff of 480 eV, with no spin–orbit coupling, zero-point energy or entropy. The periodic cell has 128 sites and one guest for every 0.57 nm² of the boundary, 8.1 Å from its images. Its size is fixed, and its second boundary, whose atoms are held, is 13.6 Å away. The learned potential PET-MAD proposed forms at the boundary from 30 starts. r²SCAN relaxed 4 of those forms, mostly the likeliest to be lowest. The perfect crystal, in a cell of 128 sites, was searched likewise. Throughout, the perfect crystal included, the guest replaces one Al atom. It may prefer another sort of site, which isn't compared here. A guest beside a vacancy wasn't tried, and a large one may lie lower there. Relaxations ran to 0.015 eV/Å, looser than the program's default, on 6 k-points with a Gaussian smearing of 0.25 eV. Each energy is a single point on 35 k-points, at a smearing of 0.15 eV, with a search for lower electronic states, extrapolated to no smearing. In those the program solves a few k-points and interpolates to the rest, which isn't its default, and the search's trials take a coarser mesh. The other cells' meshes are about as dense. The other methods are such single points on r²SCAN's lowest structures, scaled to their own volume of NiAl: PBEsol (360 eV, lengths × 0.9993) and RPBE (360 eV, lengths × 1.0186). Neighbours are an element's atoms up to 1.25 times as far as its nearest. A segregation energy is a form's energy less that of the guest's lowest form in the perfect crystal, so a negative one means that the boundary binds it. Whether the guest would dissolve or precipitate isn't tested.", "known_errors": "In our tests on 6 cases in conducting compounds, twice the area moved the lowest segregation energy by 0.03 eV on average (3% of the mean size, and at most 0.05 eV), and the change in the work of separation by 0.02 eV on average (2% of the mean size, and at most 0.03 eV). Harder searches on other potentials found a form over 0.05 eV lower, in the bulk or at the boundary, in 1 of 20 random cases, and on the faces in 1 of 20. The wider cells were of NiAl, RuAl and TiN, the searches were in those, ZrN and TaN, and neither had a silicide or an antisite.", "lab_check": "Too few measurements could be compared to pass or fail our segregation energies in conducting compounds. Against the only one, a loosely measured free energy in NiAl, r²SCAN bound the guest too strongly, by 438% of the measured size.", "clean_boundary": {"method": "r²SCAN", "crystal": "CsCl type", "sigma": 3, "disorientation_deg": 60.0, "energy_J_m2": 0.834, "excess_volume_A": 0.34, "work_of_separation_J_m2": 3.69, "roomiest_hole_radius_A": 1.94, "roomiest_hole_radius_in_the_bulk_A": 1.6, "repeat_in_coincidence_cells": 1, "found_by": "A search of 665 trials on interatomic potentials, ranked by the learned PET-MAD, varied the grains' slide, the boundary's number of atoms and its repeat, at the crystal's composition. r²SCAN relaxed the lowest candidates, and this is the lowest of those that ended soundly, or the simplest that ties with it."}, "in_the_perfect_crystal": [{"form": "in place of Al", "r²SCAN": {"site_without_the_guest": {"neighbours": "8 Ni at a mean 2.48 Å and 6 Al at a mean 2.86 Å", "Voronoi_volume_A3": 11.7}, "guest_to_neighbours_A": {"Ni": [2.48, 2.48, 2.48, 2.48, 2.49, 2.49, 2.49, 2.49], "Al": [2.89, 2.89, 2.89, 2.89, 2.89, 2.89]}, "guest_Voronoi_volume_A3": 11.9, "largest_move_of_the_host_A": 0.02, "guest_Bader_charge_e": 0.4, "guest_Hirshfeld_moment_muB": 0.0}, "PBEsol": {"guest_Hirshfeld_moment_muB": 0.0}, "RPBE": {"guest_Hirshfeld_moment_muB": 0.0}}], "at_the_boundary": [{"form": "in place of Al, on the plane (the roomiest site)", "such_places_per_nm2": 7.04, "r²SCAN": {"site_without_the_guest": {"neighbours": "8 Ni at a mean 2.61 Å and 6 Al at a mean 2.93 Å", "Voronoi_volume_A3": 14.0}, "guest_to_neighbours_A": {"Ni": [2.57, 2.57, 2.57, 2.57, 2.57, 2.57, 2.6, 2.6], "Al": [2.94, 2.94, 2.94, 2.94, 2.94, 2.94]}, "guest_Voronoi_volume_A3": 13.8, "largest_move_of_the_host_A": 0.06, "guest_Bader_charge_e": 0.54, "guest_Hirshfeld_moment_muB": 0.0, "segregation_energy_eV": -0.71}, "PBEsol": {"guest_Hirshfeld_moment_muB": 0.0}, "RPBE": {"guest_Hirshfeld_moment_muB": 0.0}}, {"form": "in place of Al, 1.8 Å from the plane", "such_places_per_nm2": 14.08, "r²SCAN": {"site_without_the_guest": {"neighbours": "7 Ni at a mean 2.46 Å and 7 Al at a mean 3.01 Å", "Voronoi_volume_A3": 12.8}, "guest_to_neighbours_A": {"Ni": [2.39, 2.39, 2.39, 2.52, 2.52, 2.52, 2.56], "Al": [2.92, 2.92, 2.92, 2.99, 2.99, 2.99, 3.38]}, "guest_Voronoi_volume_A3": 13.0, "largest_move_of_the_host_A": 0.08, "guest_Bader_charge_e": 0.43, "guest_Hirshfeld_moment_muB": 0.0, "segregation_energy_eV": -0.46}}, {"form": "in place of Al, 3.5 Å from the plane (the tightest site)", "such_places_per_nm2": 14.08, "r²SCAN": {"site_without_the_guest": {"neighbours": "8 Ni at a mean 2.47 Å and 6 Al at a mean 2.88 Å", "Voronoi_volume_A3": 11.6}, "guest_to_neighbours_A": {"Ni": [2.34, 2.47, 2.47, 2.47, 2.5, 2.51, 2.51, 2.51], "Al": [2.88, 2.88, 2.88, 2.93, 2.93, 2.93]}, "guest_Voronoi_volume_A3": 11.8, "largest_move_of_the_host_A": 0.06, "guest_Bader_charge_e": 0.43, "guest_Hirshfeld_moment_muB": 0.0, "segregation_energy_eV": 0.02}}], "lowest_form": {"segregation_energy_eV": {"r²SCAN": -0.71, "PBEsol": -0.67, "RPBE": -0.57}, "agreement": "The methods agree on the sign. In r²SCAN, PBEsol and RPBE the boundary binds the guest. They span 0.14 eV, or 20% of the largest."}, "cohesion": {"method": "The cell is parted at the weakest cut that was found for the clean boundary (others may be as weak) by 13 Å of vacuum, with a dipole correction, and relaxed. The change in the work of separation is the guest's energy on the faces less that in its lowest form at the boundary (Rice and Wang's measure), so a positive one strengthens it and a negative one embrittles it. This is ideal brittle parting, with no plasticity, and it matters only as far as the guest gathers there. r²SCAN relaxed 5 of the potential's forms on the faces.", "lab_check": "Too few measurements could be compared to pass or fail our changes to cohesion in conducting compounds. r²SCAN had the right sign for 0 of 2 guests that mechanical tests find to strengthen NiAl's boundaries, or for 2 of 2 with the guest left where the cut finds it. No other compound was checked.", "doubts": ["Some of these results are doubtful; see the notes after them."], "with_the_guest_in_its_lowest_form_on_or_just_under_either_face": {"form": "in place of Al, 1.4 Å beneath the outermost plane of a face that ends in Al", "r²SCAN": {"site_without_the_guest": {"neighbours": "7 Ni at a mean 2.48 Å and 6 Al at a mean 2.86 Å", "Voronoi_volume_A3": 13.1}, "guest_to_neighbours_A": {"Ni": [2.42, 2.42, 2.42, 2.58, 2.59, 2.59, 2.59], "Al": [2.76, 2.76, 2.76, 3.01, 3.01, 3.01]}, "guest_Voronoi_volume_A3": 13.9, "largest_move_of_the_host_A": 0.12, "guest_Bader_charge_e": 0.29, "guest_Hirshfeld_moment_muB": 0.0, "change_in_work_function_eV": -0.25, "segregation_energy_eV": -0.65}, "PBEsol": {"guest_Hirshfeld_moment_muB": 0.0}, "RPBE": {"guest_Hirshfeld_moment_muB": 0.0}, "change_in_work_of_separation_eV_per_guest": {"r²SCAN": 0.06, "PBEsol": 0.08, "RPBE": 0.01}, "at_this_coverage": {"r²SCAN": {"J_m2": 0.02, "percent_of_the_clean_work": 0.5}}, "agreement": "In r²SCAN and PBEsol it raises the work of separation of the boundary. In RPBE the value is within 0.05 eV of zero. They span 0.07 eV, or 88% of the largest."}, "with_the_guest_left_where_that_cut_finds_it": {"form": "in place of Al, in the outermost plane of a face that ends in Al", "r²SCAN": {"site_without_the_guest": {"neighbours": "4 Ni at a mean 2.48 Å and 3 Al at a mean 2.79 Å"}, "guest_to_neighbours_A": {"Ni": [2.42, 2.42, 2.43, 2.43], "Al": [2.83, 2.83, 2.83]}, "largest_move_of_the_host_A": 0.08, "guest_Bader_charge_e": 0.19, "guest_Hirshfeld_moment_muB": 1.01, "change_in_work_function_eV": -0.17, "segregation_energy_eV": 0.96}, "PBEsol": {"guest_Hirshfeld_moment_muB": 0.23}, "RPBE": {"guest_Hirshfeld_moment_muB": 0.72}, "change_in_work_of_separation_eV_per_guest": {"r²SCAN": 1.67, "PBEsol": 1.82, "RPBE": 1.58}, "at_this_coverage": {"r²SCAN": {"J_m2": 0.47, "percent_of_the_clean_work": 12.8}}, "agreement": "The methods agree on the sign. In r²SCAN, PBEsol and RPBE it raises the work of this parting, which isn't the easiest. They span 0.24 eV, or 13% of the largest."}, "notes_on_the_results": {"doubts": ["So its faces are metastable, and the value of a guest that disturbs them is unsure by up to about 0.7 eV."]}}, "structure": {"about": "The lowest form at the boundary, relaxed in r²SCAN, in Å, from the guest outwards. The boundary is normal to z.", "cell": [[8.1, 0.0, 0.0], [4.05, 7.015, 0.0], [0.0, 0.0, 27.127]], "atoms": "W 0.00 0.00 0.00; Ni 0.00 -2.29 1.17; Ni -1.98 1.15 1.17; Ni -1.98 1.15 -1.17; Ni 0.00 -2.29 -1.17; Ni 1.98 1.15 1.17; Ni 1.98 1.14 -1.17; Ni 0.00 0.00 -2.60; Ni 0.00 0.00 2.60; Al 0.00 2.34 -1.78; Al -2.03 -1.17 -1.78; Al 2.03 -1.17 1.78; Al 0.00 2.34 1.78; Al -2.03 -1.17 1.78; Al 2.03 -1.17 -1.78; Al -4.05 -0.02 0.00; Al -2.04 -3.50 0.00; Al 2.02 1.17 -3.53; Al 2.02 1.17 3.53; Al -2.02 1.17 -3.53; Al 0.00 -2.33 3.53; Al -2.02 1.17 3.53; Al 0.00 -2.33 -3.53; Ni 4.05 0.02 2.59; Ni 2.04 3.50 -2.59; Ni 2.04 3.50 2.59; Ni 4.05 0.02 -2.59; Ni -4.05 -2.34 -1.19; Ni -4.05 -2.34 1.19; Ni 0.00 2.34 -4.32; Ni 2.03 -1.17 4.32; Ni 2.03 -1.17 -4.32; Ni 0.00 2.34 4.32; Ni -2.03 -1.17 -4.32; Ni -2.03 -1.17 4.32; Al 4.05 2.34 -1.75; Al 4.05 2.34 1.75; Al 0.00 0.00 -5.13; Al 0.00 0.00 5.13; Al -4.05 -2.34 3.53; Al -4.05 -2.34 -3.53; Ni 4.05 2.34 -4.27; Ni 4.05 2.34 4.27; Ni 2.02 1.17 -5.98; Ni 2.02 1.17 5.98; Ni -2.03 1.17 -5.98; Ni 0.00 -2.34 5.98; Ni -2.03 1.17 5.98; Ni 0.00 -2.34 -5.98; Al 2.02 3.50 -5.12; Al 4.05 0.00 5.12; Al 2.02 3.51 5.12; Al 4.05 0.00 -5.12; Al -6.05 -3.50 0.00; Al 0.00 2.34 -6.79; Al 2.02 -1.17 6.79; Al 2.02 -1.17 -6.79; Al 0.00 2.34 6.79; Al -2.03 -1.17 -6.79; Al -2.03 -1.17 6.79; Ni 6.06 3.50 -2.59; Ni 6.06 3.50 2.59; Ni -4.05 -2.34 -5.98; Ni -4.05 -2.34 5.98; Ni 0.00 0.00 -7.60; Ni 0.00 0.00 7.60; Al 4.05 2.34 -6.78; Al 4.05 2.34 6.78; Ni 2.02 3.50 -7.59; Ni 4.05 0.00 7.59; Ni 4.05 0.00 -7.59; Ni 2.02 3.50 7.59; Al 6.07 3.50 -5.12; Al 6.07 3.50 5.12; Al 2.02 1.17 -8.46; Al 2.02 1.17 8.46; Al -2.03 1.17 -8.46; Al -2.03 1.17 8.46; Al 0.00 -2.34 -8.46; Al 0.00 -2.34 8.46; Ni -0.01 2.33 -9.28; Ni 2.02 -1.17 -9.28; Ni -0.01 2.33 9.28; Ni 2.02 -1.17 9.28; Ni -2.03 -1.17 -9.28; Ni -2.03 -1.17 9.28; Al -4.06 -2.34 -8.45; Al -4.06 -2.34 8.45; Al -0.01 0.00 -10.04; Al -0.01 0.00 10.04; Ni 6.07 3.50 -7.59; Ni 6.07 3.50 7.59; Ni 4.04 2.33 -9.27; Ni 4.04 2.34 9.27; Al 2.02 3.50 -10.04; Al 4.04 0.00 -10.04; Al 2.02 3.50 10.04; Al 4.04 0.00 10.04; Ni 2.02 1.16 -10.98; Ni 2.02 1.16 10.98; Ni -2.03 1.16 -10.98; Ni -2.03 1.16 10.98; Ni -0.01 -2.34 -10.98; Ni -0.01 -2.34 10.98; Ni -4.06 -2.34 -10.98; Ni -4.06 -2.34 10.98; Al -0.01 2.33 -11.80; Al 2.02 -1.18 -11.80; Al -0.01 2.33 11.80; Al 2.02 -1.18 11.80; Al -2.03 -1.18 -11.80; Al -2.03 -1.18 11.80; Al 6.07 3.50 -10.04; Al 6.07 3.50 10.04; Ni -0.01 -0.01 -12.38; Ni -0.01 -0.01 12.38; Al 4.04 2.33 -11.80; Al 4.04 2.33 11.80; Ni 2.02 3.50 -12.38; Ni 2.02 3.50 12.38; Ni 4.04 -0.01 -12.38; Ni 4.04 -0.01 12.38; Al 2.02 1.16 -13.56; Al -2.03 1.16 -13.56; Al -0.01 -2.34 -13.56; Ni 6.07 3.50 -12.38; Ni 6.07 3.50 12.38; Al -4.06 -2.34 -13.56"}, "run_times": ["relaxations with the learned potential PET-MAD, which propose the guest's sites, 3 runs (128 atoms): 45 to 89 s each on 16 vCPUs (AMD EPYC, Intel Xeon).", "r²SCAN relaxation, 15 runs (128 atoms): 86 to 823 s each on 8 vCPUs (AMD EPYC, AMD EPYC 9755, Intel Xeon).", "r²SCAN single point, with a search for lower electronic states, in the DFT code, 2 runs (128 atoms): 30 to 36 s each on one H200.", "PBEsol stresses of the perfect crystal, for its lattice, in the DFT code (2 atoms): 5 s on 16 vCPUs (AMD EPYC).", "PBEsol single point, with a search for lower electronic states, in the DFT code, 4 runs (128 atoms): 19 to 32 s each on one H100.", "PBEsol single point, with a search for lower electronic states, in the DFT code, 3 runs (128 atoms): 56 to 229 s each on 16 vCPUs (AMD EPYC).", "RPBE stresses of the perfect crystal, for its lattice, in the DFT code (2 atoms): 7 s on 16 vCPUs (AMD EPYC).", "RPBE single point, with a search for lower electronic states, in the DFT code, 4 runs (128 atoms): 23 to 31 s each on one H100.", "RPBE single point, with a search for lower electronic states, in the DFT code, 3 runs (128 atoms): 88 to 307 s each on 16 vCPUs (AMD EPYC).", "r²SCAN single point, with a search for lower electronic states, in the DFT code, 5 runs (128 atoms): 340 to 2,055 s each on 16 vCPUs (AMD EPYC, Intel Xeon).", "r²SCAN single point, with a search for lower electronic states, in the DFT code, 3 runs (128 atoms): 50 to 81 s each on one H100.", "r²SCAN relaxation (128 atoms): 17 s on one H100."]}